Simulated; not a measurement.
{"formula": "CsO3", "space_group": "P2_1/c", "property": "phonon spectrum", "method": {"name": "harmonic phonons by finite displacements in r²SCAN", "program": "The DFT code for the forces and phonopy 4.13 for the interpolation, with our own scripts for the force constants and sums", "known_error": "In our tests of r²SCAN on magnetic insulators, mostly with a U, the highest optical frequency at Γ, without any longitudinal shift, was typically 1% from the measured one and at worst 35% (17 crystals), and the entropy, which lacks the spins' part, up to 22% too low (4)."}, "notes": ["The force constants are from frozen waves at 8 distinct wavevectors, on a superlattice that is at least 12 Å across.", "The LO–TO splitting is from Born charges and ε∞ found by perturbation theory with PBEsol, on the crystal as relaxed in PBEsol, so the longitudinal modes and the highest frequency are less sure than the rest.", "The sums over the modes are given whether or not the crystal survives to each temperature, and leave out anharmonicity, thermal expansion and the spins' part.", "An instability between the calculated wavevectors could be missed, as could a weak one to a uniform strain.", "The Debye temperature is that of a Debye spectrum with the same mean frequency, and can lie far from the usual one, which rests on the sound waves.", "The dispersion's lines are in the reciprocal axes of the conventional cell, and run from Γ up to the wave that doubles the primitive cell. A point with * is interpolated, which is least sure for the lowest branches, and can make a real mode imaginary. At ζ = 0 the longitudinal modes have their shift for that direction.", "Wavevectors q are in the reciprocal axes of the conventional cell.", "The remaining notes are on the crystal's structure and ground state.", "r²SCAN can choose the wrong magnetic order, or give one to a crystal that really has none."], "caution": "The crystal's structure or ground state is in some doubt; see the notes after the results.", "values": {"has_imaginary_modes": false, "highest_frequency_cm-1": 1083, "optical_frequencies_at_gamma_cm-1": [32, 32, 42, 46, 53, 53, 54, 58, 62, 68, 68, 72, 73, 74, 78, 90, 93, 98, 101, 109, 109, 121, 122, 123, 129, 136, 136, 139, 146, 154, 155, 156, 175, 627, 627, 628, 628, 868, 868, 881, 889, 1080, 1081, 1082, 1083], "frequencies_at_zone_boundary_cm-1": {"q = (0, 0, 1/2)": [25, 25, 30, 30, 41, 41, 54, 54, 57, 57, 61, 61, 69, 69, 72, 72, 73, 73, 93, 93, 100, 100, 112, 112, 121, 121, 126, 126, 137, 137, 151, 151, 154, 154, 168, 168, 627, 627, 628, 628, 874, 874, 911, 911, 1081, 1081, 1082, 1082], "q = (1/2, 0, 1/2)": [28, 28, 32, 32, 45, 45, 50, 50, 55, 55, 60, 60, 70, 70, 71, 71, 85, 85, 95, 95, 102, 102, 110, 110, 117, 117, 125, 125, 136, 136, 148, 148, 154, 154, 168, 168, 627, 627, 629, 629, 873, 873, 882, 882, 1081, 1081, 1082, 1082], "q = (1/2, 0, 0)": [28, 28, 41, 41, 43, 47, 49, 52, 54, 61, 62, 64, 65, 69, 71, 74, 75, 87, 95, 97, 97, 99, 109, 114, 122, 122, 123, 127, 136, 137, 138, 148, 154, 154, 156, 186, 627, 627, 628, 628, 880, 884, 887, 891, 1080, 1081, 1081, 1083], "q = (0, 1/2, 0)": [32, 32, 36, 36, 46, 46, 49, 49, 54, 54, 57, 57, 66, 66, 71, 71, 79, 79, 82, 82, 106, 106, 108, 108, 124, 124, 133, 133, 137, 137, 144, 144, 154, 154, 179, 179, 627, 627, 628, 628, 865, 865, 891, 891, 1081, 1081, 1082, 1082], "q = (1/2, 1/2, 0)": [34, 34, 40, 40, 49, 49, 57, 57, 58, 58, 61, 61, 70, 70, 71, 71, 82, 82, 88, 88, 105, 105, 112, 112, 121, 121, 130, 130, 134, 134, 144, 144, 153, 153, 170, 170, 627, 627, 629, 629, 872, 872, 894, 894, 1081, 1081, 1082, 1082], "q = (0, 1/2, 1/2)": [36, 36, 39, 39, 43, 43, 46, 46, 60, 60, 63, 63, 71, 71, 73, 73, 78, 78, 80, 80, 108, 108, 108, 108, 125, 125, 130, 130, 138, 138, 144, 144, 158, 158, 168, 168, 627, 627, 628, 628, 871, 871, 897, 897, 1081, 1081, 1081, 1081], "q = (1/2, 1/2, 1/2)": [37, 37, 41, 41, 45, 45, 45, 45, 59, 59, 64, 64, 71, 71, 72, 72, 82, 82, 88, 88, 105, 105, 108, 108, 120, 120, 131, 131, 138, 138, 142, 142, 158, 158, 168, 168, 627, 627, 629, 629, 873, 873, 882, 882, 1081, 1081, 1081, 1081]}, "dispersion_cm-1": {"(ζ, 0, 0)": {"ζ = 0": [0, 0, 0, 32, 32, 42, 46, 53, 53, 54, 58, 63, 68, 69, 72, 73, 74, 78, 93, 93, 98, 109, 109, 121, 121, 123, 129, 133, 136, 136, 139, 146, 154, 155, 156, 188, 627, 627, 628, 628, 868, 881, 888, 889, 1080, 1081, 1082, 1083], "ζ = 1/4*": [17, 17, 35, 38, 42, 42, 46, 53, 54, 57, 58, 63, 64, 68, 72, 72, 73, 89, 91, 94, 99, 107, 108, 118, 121, 122, 127, 129, 136, 137, 139, 148, 154, 155, 155, 187, 627, 627, 628, 628, 874, 880, 889, 891, 1080, 1081, 1082, 1083], "ζ = 1/2": [28, 28, 41, 41, 43, 47, 49, 52, 54, 61, 62, 64, 65, 69, 71, 74, 75, 87, 95, 97, 97, 99, 109, 114, 122, 122, 123, 127, 136, 137, 138, 148, 154, 154, 156, 186, 627, 627, 628, 628, 880, 884, 887, 891, 1080, 1081, 1081, 1083]}, "(0, ζ, 0)": {"ζ = 0": [0, 0, 0, 32, 32, 42, 46, 53, 53, 54, 60, 63, 68, 68, 72, 73, 78, 82, 90, 93, 98, 101, 109, 111, 121, 122, 123, 131, 136, 139, 141, 146, 154, 155, 175, 191, 627, 627, 628, 628, 868, 868, 881, 904, 1080, 1081, 1081, 1083], "ζ = 1/4*": [16, 19, 30, 36, 38, 45, 48, 50, 53, 53, 58, 63, 67, 68, 70, 75, 76, 82, 84, 88, 101, 104, 109, 110, 122, 124, 127, 133, 136, 138, 142, 146, 153, 155, 176, 187, 627, 627, 628, 628, 866, 866, 884, 900, 1080, 1081, 1081, 1083], "ζ = 1/2": [32, 32, 36, 36, 46, 46, 49, 49, 54, 54, 57, 57, 66, 66, 71, 71, 79, 79, 82, 82, 106, 106, 108, 108, 124, 124, 133, 133, 137, 137, 144, 144, 154, 154, 179, 179, 627, 627, 628, 628, 865, 865, 891, 891, 1081, 1081, 1082, 1082]}, "(0, 0, ζ)": {"ζ = 0": [0, 0, 0, 32, 32, 42, 46, 53, 53, 54, 58, 63, 68, 72, 73, 73, 74, 78, 93, 93, 98, 108, 109, 109, 121, 122, 123, 129, 136, 136, 146, 154, 155, 156, 158, 182, 627, 627, 628, 628, 868, 881, 889, 916, 1080, 1081, 1082, 1083], "ζ = 1/4*": [13, 15, 32, 34, 36, 39, 43, 54, 54, 57, 61, 62, 67, 71, 71, 73, 74, 77, 93, 93, 98, 104, 111, 112, 121, 122, 124, 128, 136, 137, 147, 154, 154, 156, 159, 178, 627, 627, 628, 628, 870, 876, 899, 915, 1080, 1081, 1081, 1083], "ζ = 1/2": [25, 25, 30, 30, 41, 41, 54, 54, 57, 57, 61, 61, 69, 69, 72, 72, 73, 73, 93, 93, 100, 100, 112, 112, 121, 121, 126, 126, 137, 137, 151, 151, 154, 154, 168, 168, 627, 627, 628, 628, 874, 874, 911, 911, 1081, 1081, 1082, 1082]}}, "density_of_states": {"bin_width_cm-1": 100, "percent_of_modes": [42, 33, 0, 0, 0, 0, 8, 0, 8, 1, 8]}, "mean_frequency_cm-1": 285, "mean_frequency_by_element_cm-1": {"Cs": 57, "O": 361}, "debye_temperature_of_the_mean_frequency_K": 547, "widest_gap_cm-1": 436, "branch_groups": [{"branches": 36, "range_cm-1": [0, 191], "kinetic_energy_percent": {"O": 67, "Cs": 33}}, {"branches": 4, "range_cm-1": [627, 629], "kinetic_energy_percent": {"O": 100}}, {"branches": 4, "range_cm-1": [865, 916], "kinetic_energy_percent": {"O": 100}}, {"branches": 4, "range_cm-1": [1080, 1083], "kinetic_energy_percent": {"O": 100}}], "zero_point_energy_meV_per_atom": 53.0, "vibrational_free_energy_meV_per_atom": {"50 K": 52, "100 K": 45, "200 K": 20, "298 K": -14, "600 K": -156, "1000 K": -399}, "vibrational_entropy_J_per_K_mol_atoms": {"50 K": 7.8, "100 K": 17.3, "200 K": 29.3, "298 K": 37.1, "600 K": 52.2, "1000 K": 64.3}, "isochoric_heat_capacity_J_per_K_mol_atoms": {"50 K": 11.0, "100 K": 15.9, "200 K": 18.6, "298 K": 20.2, "600 K": 23.0, "1000 K": 24.1}, "isochoric_specific_heat_at_298_K_J_per_g_K": 0.447, "mean_on_site_force_constant_N_per_m": {"Cs": 32, "O": 254}, "rms_displacement_along_one_axis_at_298_K_Å": {"Cs": 0.178, "O": 0.225}, "rms_displacement_along_one_axis_at_0_K_Å": {"Cs": 0.052, "O": 0.09}, "rms_displacement_by_axis_at_298_K_Å": {"Cs": {"a": 0.175, "b": 0.184, "c": 0.18}, "O": {"a": 0.234, "b": 0.237, "c": 0.219}}}, "structure": {"cell": {"a": 6.687, "b": 6.301, "c": 9.037, "beta": 120.76}, "sites": [["Cs", "4e", 0.2394, 0.2422, 0.087], ["O", "4e", 0.0884, 0.5711, 0.7892], ["O", "4e", 0.258, 0.7158, 0.8713], ["O", "4e", 0.3198, 0.7458, 0.0372]], "relaxed_in": "r²SCAN", "starting_structure": "a calculated one from the Materials Project"}, "ground_state": {"method": "r²SCAN", "program": "dft", "energy_above_hull_meV_per_atom": 52, "magnetic_order": "antiferromagnetic", "kind_of_order_is_decided_in_this_method": false}, "notes_on_the_results": {"notes": ["The optical frequencies at Γ are without the shift of the longitudinal modes, which takes none above the highest.", "The zone's boundary is listed only where a wave doubles the cell. The softest mode there has 72% of its kinetic energy on Cs and 28% on O. O moves furthest.", "The forces are those of its calculated antiferromagnetic order at 0 K.", "The remaining notes are on the crystal's structure and ground state.", "The magnetic order is undecided, since the lowest states are too close to rank with confidence.", "The gap depends on the order: in r²SCAN and on the same k-points, another state, with a net moment of 0.5 μB per formula unit, has a gap that is 0.08 eV narrower.", "Where a spin is spread over several atoms, as here, the gap in r²SCAN was typically about half of HSE06's in our tests."]}, "run_times": {"this_property": ["r²SCAN single point, 109 runs (spin-polarised): from 13 s (16 atoms, 96 k-points) to 50 s (32 atoms, 48 k-points) on 16 vCPUs (AMD EPYC), summing to 58 min.", "PBEsol single point (16 atoms, 30 k-points, spin-polarised): 18 s on 4 vCPUs (Intel Xeon).", "PBEsol single point (16 atoms, 120 k-points, spin-polarised): 15 s on 16 vCPUs (AMD EPYC).", "PBEsol relaxation (16 atoms, 60 k-points, spin-polarised, 7 steps): 17 s on 16 vCPUs (AMD EPYC).", "PBEsol single point with band energies, 2 runs (16 atoms, 120 k-points, spin-polarised): 19 s (bands at 53 k-points) and 32 s (bands at 204 k-points) on 16 vCPUs (AMD EPYC).", "PBEsol DFPT permittivity and Born charges with their ground state (16 atoms, 72 k-points, further k-points of its own for the field's response, spin-polarised): 66 s on 16 vCPUs (AMD EPYC).", "phonopy, phonon spectrum and thermal properties from given force constants (16 atoms): 5 s on 4 vCPUs (AMD EPYC).", "phonopy, phonon density of states from given force constants (16 atoms): 3 s on 4 vCPUs (AMD EPYC).", "phonopy, phonon dispersion from given force constants (16 atoms): 2 s on 4 vCPUs (AMD EPYC).", "Together these used 16 vCPU-hours."]}}